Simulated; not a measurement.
{"formula": "Cd2TeS", "space_group": "P3m1", "property": "Pockels effect", "method": {"name": "r²SCAN perturbation theory for χ⁽²⁾, the Raman tensors and the Born charges, and r²SCAN+rVV10 finite displacements for the vibrations at Γ, in a clamped cell at 0 K and at low optical frequency", "program": "The DFT code, with our own scripts for combining those by Veithen, Gonze and Ghosez's formula", "known_error": "The error of these figures isn't known, since our tests against measurement counted no such run."}, "notes": ["If spin–orbit coupling, which this response leaves out, makes the real gap narrower than r²SCAN's is without it, the electrons' response is probably larger, and if it closes or inverts the gap these values don't hold.", "The remaining notes are on the crystal's structure and ground state.", "The ground state's two gaps alone don't show whether spin–orbit coupling has inverted the bands.", "With spin–orbit coupling a gap in r²SCAN+rVV10 is usually too narrow, unless the bands are inverted, so it needn't be nearer the real one than the gap without."], "caution": "Some of these results are doubtful; see the notes after them.", "values": {"largest_r_pm_per_V": null, "largest_n3r_pm_per_V": null, "largest_n3r_over_the_permittivity_along_the_field_pm_per_V": null}, "structure": {"cell": {"a": 4.366, "c": 7.169}, "sites": [["Cd", "1a", 0, 0, 0], ["Cd", "1b", "1/3", "2/3", 0.447], ["Te", "1a", 0, 0, 0.6059], ["S", "1b", "1/3", "2/3", 0.0943]], "relaxed_in": "r²SCAN+rVV10", "starting_structure": "a calculated one from the Materials Project"}, "ground_state": {"method": "r²SCAN+rVV10", "program": "dft", "energy_above_hull_meV_per_atom": 52, "magnetic_order": "none"}, "notes_on_the_results": {"notes": ["This run failed a check, so its figures are only in these notes, as calculated, and aren't given as values. In r²SCAN+rVV10 the least direct gap is only 0.45 eV, under our limit of 0.7 eV, below which a response of third order depends strongly on the gap, and may not be converged.", "The electrons' response keeps r²SCAN's own gap, which is about 0.5 eV on its k-mesh, though a mesh can miss the band edges. The cell is clamped, as above its acoustic resonances, so the part that a piezoelectric strain adds is left out.", "r in pm/V, with its electrons' and its ions' parts in brackets, and x along a and z along c: r₃₃ = +5.50 (+5.90, −0.40), r₂₂ = +4.83 (+5.18, −0.35), r₅₁ = +2.56 (+2.96, −0.39), r₁₃ = +1.63 (+2.95, −1.32), and symmetry gives the rest.", "The largest coefficient for any polarisation of the light and direction of the field is 6.39 pm/V, for light polarised at θ = 61° from z and φ = −30° from x, and a field at θ = 66° from z and φ = −30° from x. The clamped permittivity along that field is 10.1.", "Of that coefficient, taken as positive, the electrons give +7.39 pm/V and the ions −0.99. The ions' largest parts come from the vibrations at 122 cm⁻¹ (−0.72 pm/V, with its kinetic energy 95% on Cd), 208 cm⁻¹ (−0.55 pm/V, with 81% on S and 19% on Cd) and 148 cm⁻¹ (+0.26 pm/V, with 65% on Te and 35% on Cd).", "The electrons' refractive index n at low frequency is 2.585 for light polarised across c and 2.585 along it. A field E changes the refractive index n by −n³rE/2.", "The product n³r reaches 110 pm/V, for about the same light and field as r.", "The ratio of n³r to the clamped permittivity along the field reaches 10.9 pm/V, for about the same light and field as r.", "The remaining notes are on the crystal's structure and ground state.", "Another structure of this formula, one from Alexandria in space group I-42d, lies 33 meV per atom below the crystal.", "In r²SCAN+rVV10, a gap as narrow as this crystal's is often half the real one, or less."]}, "run_times": {"this_property": ["r²SCAN DFPT Raman tensors and χ⁽²⁾ with their ground state (4 atoms, 144 k-points, 600-point k-mesh for the density and further k-points of its own for the field's response): 2.4 min on 16 vCPUs (Intel Xeon).", "r²SCAN+rVV10 finite-difference Γ-point phonons with their ground state (4 atoms, 450 k-points): 23 s on 16 vCPUs (AMD EPYC).", "r²SCAN DFPT permittivity and Born charges with their ground state (4 atoms, 450 k-points, further k-points of its own for the field's response): 45 s on 4 vCPUs (AMD EPYC 9R45).", "Together these used 48 vCPU-minutes."]}}